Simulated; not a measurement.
{"formula": "Cd2Re2O7", "space_group": "I-4m2", "property": "relaxed structure and ground state", "method": {"name": "BEEF-vdW", "program": "VASP 6.6.1", "in_general": "The crystal is relaxed with density functional theory in VASP, a plane-wave PAW code, using BEEF-vdW, a nonlocal van der Waals functional that was trained on molecules, solids and surfaces, with spin. DFT starts from a learned potential's guess (PET-MAD or PET-OMat) where that lies near the starting structure, and from the starting structure too where the guess goes far. A few collinear magnetic orders are tried wherever a moment survives, and the relaxation keeps the starting symmetry unless such an order lowers it. All this is at 0 K, for perfectly ordered crystals, without zero-point energy, spin–orbit coupling or a Hubbard U. VASP gives the energies, forces and stresses, and our own optimiser moves the atoms and the cell, with the stress corrected for the finite cutoff.", "caveats": ["The ground state's runs didn't search the filling of the open d or f shell, so a state of lower energy, perhaps with a gap, may have been missed."]}, "values": {"volume_Å3_per_atom": 12.75, "density_g_per_cm3": 8.4, "formation_energy_eV_per_atom": -1.359, "band_gap_eV": 0.0, "magnetic_order": "antiferromagnetic", "net_spin_moment_μB_per_formula_unit": 0.0, "largest_atomic_spin_moment_μB": 0.53}, "structure": {"cell": {"a": 7.337, "c": 10.418}, "sites": [["Cd", "8i", 0.2385, 0, 0.8632], ["Re", "8i", 0.2514, 0, 0.3764], ["O", "2a", 0, 0, 0], ["O", "2c", 0, 0.5, 0.25], ["O", "4e", 0, 0, 0.2981], ["O", "4f", 0, 0.5, 0.5764], ["O", "8g", 0.3175, 0.3175, 0], ["O", "8h", 0.3027, 0.8027, 0.25]], "relaxed_in": "BEEF-vdW", "starting_structure": "a measured one from the Crystallography Open Database", "before_relaxation": {"space_group": "Fd-3m", "origin_choice": 2, "cell": {"a": 10.219}, "sites": [["Cd", "16c", 0, 0, 0], ["Re", "16d", 0.5, 0.5, 0.5], ["O", "8a", 0.125, 0.125, 0.125], ["O", "48f", 0.4411, 0.125, 0.125]]}}, "measured": ["Measured at an unlisted temperature, in space group Fd-3m: a = 10.219 Å (Donohue et al., Inorganic Chemistry 4, 1152, 1965; COD 4344503). The relaxed volume is 5.1% larger. The relaxed crystal is less symmetric than the measured one: its cell's shape differs by strains of up to 0.3%, and its atoms are displaced by up to 0.18 Å."], "notes_on_the_results": {"notes": ["Relaxed Cd₂Re₂O₇: space group I-4m2, 22 atoms in the primitive cell, 12.75 Å³ per atom, 8.40 g/cm³", "The crystal began in space group Fd-3m with 22 atoms in the primitive cell, and lost some of that symmetry.", "Neighbours: Cd has 8 O at 2.25 to 2.94 Å. Re has 6 O at 1.89 to 2.02 Å [ReO₆ octahedron, angles 85 to 95°]. O1 and O2 have 4 Cd at 2.25 to 2.26 Å. O3 and O6 have 2 Re at 1.99 to 2.02 Å (132 to 135° apart) and 2 Cd at 2.43 to 2.53 Å. O4 and O5 have 2 Re at 1.89 to 1.93 Å (144 to 150° apart) and 2 Cd at 2.79 to 2.94 Å. The shortest Cd–Cd distance is 3.50 Å, Cd–Re 3.56 Å and Re–Re 3.65 Å.", "Formation energy: −1.359 eV per atom, from hcp Cd (space group P6_3/mmc), hcp Re (space group P6_3/mmc) and O₂ molecules.", "Magnetism: antiferromagnetic, with no net moment. Spins are parallel out to 3.65 Å, and opposed in all of the Re–Re pairs at 3.67 Å and in none at 3.69 Å. The spins form (001) layers 2.6 Å apart, two up and two down. In the usual cubic axes of the undistorted crystal, they are (100) layers. The pairs that O bridges at over 140° are Re–O–Re at 3.65 Å (150°), all parallel; and Re–O–Re at 3.67 Å (144°), all opposed. The moments within atomic spheres, whose radii are about 0.4 of each atom's shortest bond and so grow with it, are Re ±0.53, O6 ±0.05, O4 ±0.05 μB.", "This is the lowest state found from 14 collinear starts. On the structure relaxed from parallel spins, rougher runs with fewer k-points give the states these energies in meV per Re, by the share of Re–Re pairs that are opposed: this order (1/3 at 3.67 Å and 2/3 at 6.35 Å), −13.3; parallel (0.9 μB on Re), 0; half at 3.67 Å and half at 6.35 Å (0.7 μB on Re), +23; 2/3 at 3.67 Å and 2/3 at 6.35 Å (0.7 μB on Re), +28. With each relaxed and with the full k-points, this state lies 49 meV per Re below parallel spins. The list leaves out further states, from +36 up.", "This order ends lower than in the list, after a relaxation that shifts atoms by up to 0.19 Å.", "Band gap (BEEF-vdW): none, so it is a metal. The density of states at the Fermi level, averaged over about 0.1 eV, is 0.16 per eV per atom."]}, "run_times": {"this_calculation": ["VASP, BEEF-vdW single point, 20 runs: from 51 s (22 atoms, 4×4×4 k-mesh, light settings) to 48 min (44 atoms, 32 k-points, spin-polarised, light settings) on 32 vCPUs, summing to 3.5 h.", "The learned potential PET-OMat, finite-difference Hessian to precondition DFT's relaxation, 3 runs: from 10 s (22 atoms) to 12 s (44 atoms) on 4 vCPUs (AMD EPYC), summing to 33 s.", "VASP, BEEF-vdW relaxation, 3 runs (spin-polarised): from 5.7 min (22 atoms, 4×4×4 k-mesh, 4 steps) to 66 min (44 atoms, 36 k-points, 9 steps) on 32 vCPUs (AMD EPYC), summing to 2.1 h.", "VASP, BEEF-vdW single point with band energies (44 atoms, 96 k-points, bands at 175 k-points, spin-polarised): 3.1 h on 32 vCPUs (AMD EPYC).", "Together these used 279 vCPU-hours."]}}